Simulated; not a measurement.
{"material": "amorphous SiO₂/largely crystalline HfO₂ with an oxide layer of 75% Ga and 25% Te", "family": "dipole layers between amorphous silica and largely crystalline hafnia", "design": {"dopant": "Te", "codopant": "Ga", "share": 75}, "added_cations_1e14_per_cm2": {"Ga": 5.44, "Te": 1.81}, "method": "Learned potentials made this structure. NEP89 quenched the two films, and PET-MAD relaxed them, and then, with every mass set to 25 u, melted the middle of the stack at 5000 K, held it at 3200 K for 4.5 ps, cooled it to 1400 K in 9 ps and then to 100 K, and relaxed it. r²SCAN at 500 eV (PAW, Γ point, dipole correction) then relaxed it for up to 12 steps, towards 0.12 eV/Å. Atoms tagged 0 stayed where the potentials put them, and those tagged 2 moved as one body. The undoped stacks' and crystalline oxides' values were calculated beforehand in the DFT code, with the same PAW files. A threshold shift is the vacuum step of a blank, which is the same stack with a layer of HfO₂, less this stack's.", "check_against_measurements": "This method missed its check: for six elements, differences between mean shifts were 0.32 V off, where 0.25 was allowed and predicting no change gives 0.44. That supports a large change's direction, and not its size. The other quantities are unchecked. No measured shift was compared for Ga. No measured shift was compared for Te.", "limits": "There is no silicon channel, gate metal or fixed charge, and the layer was put at the interface by hand. The potentials have no explicit long-range electrostatics. PET-MAD's energies favour large dipoles more than r²SCAN's do, so it probably exaggerates differences between layers. The slab's free faces can set its gap. The melt's height is fixed by an assumed volume for each oxide, which the added thickness mostly repeats.", "note": "This is one small glass. Its step scatters from glass to glass by 0.6 to 1.2 V, depending on the layer, so only the mean of many is a prediction. A state's shares are as the DFT code divides it among the atoms, and another division would give other shares.", "zero_of_the_shifts": "The blank only adds HfO₂ to HfO₂, which should shift nothing, yet its vacuum step lies 0.26 ± 0.05 V from that of the stack with no layer, for an unknown cause. So the zero of these shifts is unsure by about that much, and those from the blank were mostly more negative than the measured ones. This layer's mean shift is negative from the blank and positive from the stack with no layer, so the calculation doesn't show which way it moves a threshold.", "threshold_shift_of_all_cells_V": {"mean": -0.071, "standard_error": 0.067, "cells": 128, "mean_from_the_stack_with_no_layer": 0.193}, "r2SCAN": {"vacuum_step_hafnia_less_silica_eV": -0.521, "slab_gap_eV": 3.919, "highest_filled_state_shares": {"Si": 0.0, "O": 0.95, "Hf": 0.04, "Ga": 0.0, "Te": 0.0}, "lowest_empty_state_shares": {"Si": 0.01, "O": 0.46, "Hf": 0.05, "Ga": 0.06, "Te": 0.42}, "threshold_shift_V": -1.396, "largest_force_left_eV_per_angstrom": 0.082, "dopants": {"Ga": {"effective_coordination_number": 4.28, "oxygen_bond_angstrom": 1.881, "share_of_its_oxygens_on_Si": 0.2, "share_of_its_oxygens_on_Hf": 0.7}, "Te": {"effective_coordination_number": 3.0, "oxygen_bond_angstrom": 1.877, "share_of_its_oxygens_on_Si": 0.0, "share_of_its_oxygens_on_Hf": 0.67}}, "Si_O_Si_bridges": 46, "oxygens_on_one_Si": 4, "O_O_bonds": 0}, "structure_from_the_learned_potentials": {"cell_angstrom": [10.5, 10.5, 29.0], "elements": "Si Si O O Si O Si O O O O O Si O O O Si O O O O Si O O Si O O O O O Si O O O O O O Si O O Si O O O Si O O O O O O Si O Si O O O Si O Si Si O Si Si Si Si Si O Si O Si O O O O Hf O Hf O O Hf O O Hf Hf Hf O Hf Hf O Hf O O O O O O O O Hf Hf O O O Hf Hf O Hf O O O O O Hf O O Hf Hf O O O Hf O O O O O Hf O O O Hf Hf O O O O Hf Hf Hf O O O O Ga O O O O O Ga Ga Ga O O Ga O Ga O O O O Te Te O", "tags": "111011001010100101001111001110011000111011100111001000000111101000000110222122221111121121111222212122212212221121122211112111211122212211212121111111111111111111111", "positions_angstrom": [[9.133, 6.704, 11.659], [0.608, 4.509, 11.607], [7.968, 5.57, 11.5], [8.092, 8.083, 7.88], [0.212, 2.847, 9.173], [8.721, 7.77, 12.783], [3.524, 4.917, 7.905], [3.116, 3.634, 6.961], [4.739, 8.924, 10.616], [4.098, 6.416, 5.414], [4.267, 3.715, 11.634], [0.769, 2.7, 5.984], [2.263, 10.306, 11.943], [2.774, 8.664, 6.384], [2.64, 6.227, 7.546], [7.468, 1.214, 9.988], [5.498, 5.743, 6.046], [0.358, 4.242, 10.014], [1.29, 6.825, 5.458], [4.812, 10.078, 5.978], [3.389, 0.662, 11.033], [3.49, 5.034, 11.073], [10.376, 5.831, 12.175], [2.125, 9.21, 10.669], [6.309, 0.128, 6.172], [5.06, 5.32, 7.552], [6.072, 7.692, 12.804], [4.183, 6.433, 11.48], [3.333, 4.745, 9.492], [6.863, 2.955, 7.615], [2.055, 2.389, 6.941], [5.216, 2.153, 9.474], [2.871, 9.654, 13.254], [10.346, 6.828, 7.799], [1.585, 2.335, 8.499], [8.13, 5.674, 8.893], [0.894, 0.59, 12.301], [7.331, 1.202, 11.663], [6.503, 2.606, 11.874], [6.619, 6.899, 5.99], [10.308, 1.667, 11.821], [10.274, 1.707, 10.204], [6.349, 7.062, 10.203], [3.594, 10.123, 8.413], [2.75, 7.057, 6.153], [6.131, 4.415, 10.015], [6.544, 0.149, 12.606], [9.672, 2.043, 18.059], [6.418, 1.572, 5.413], [9.166, 7.465, 5.558], [8.825, 1.283, 12.298], [3.431, 10.082, 6.806], [10.021, 4.987, 6.047], [7.791, 7.989, 6.272], [2.642, 0.963, 6.443], [6.151, 4.342, 5.438], [6.517, 0.387, 7.757], [5.32, 7.6, 11.334], [9.413, 7.464, 10.242], [3.523, 9.845, 10.022], [5.476, 3.135, 10.744], [9.66, 3.036, 7.968], [7.106, 5.644, 10.126], [9.029, 7.041, 8.719], [10.364, 6.546, 6.188], [6.956, 3.012, 5.982], [6.589, 1.735, 8.642], [8.534, 3.008, 5.586], [9.867, 3.431, 6.393], [0.204, 3.15, 12.381], [7.421, 7.665, 13.773], [7.341, 9.453, 5.719], [5.898, 7.383, 23.581], [8.29, 9.132, 21.574], [3.09, 0.382, 23.529], [5.617, 3.892, 18.253], [5.569, 2.133, 21.77], [9.707, 0.379, 22.059], [5.898, 0.384, 23.582], [3.041, 9.134, 21.572], [0.101, 7.437, 18.049], [0.926, 9.285, 17.916], [6.752, 2.18, 14.714], [3.066, 2.18, 19.5], [10.446, 3.955, 18.047], [7.042, 9.132, 23.159], [1.375, 2.896, 16.892], [8.158, 2.052, 19.471], [4.456, 7.383, 22.055], [7.144, 2.63, 17.715], [2.568, 9.352, 19.311], [6.831, 0.492, 19.236], [8.871, 8.708, 17.708], [5.569, 5.632, 21.769], [3.04, 2.134, 21.572], [0.648, 0.38, 23.585], [3.04, 5.636, 21.572], [1.71, 0.809, 19.024], [8.338, 3.884, 23.533], [7.972, 5.698, 19.559], [1.794, 5.63, 23.16], [5.898, 3.884, 23.583], [0.319, 9.132, 21.772], [3.734, 9.449, 17.787], [7.043, 5.632, 23.16], [1.793, 2.131, 23.159], [3.807, 5.045, 17.662], [7.043, 2.132, 23.16], [0.648, 3.881, 23.587], [3.089, 3.883, 23.528], [6.997, 7.451, 20.053], [4.138, 7.235, 19.81], [8.29, 2.134, 21.575], [5.318, 0.177, 17.707], [7.448, 9.027, 14.695], [3.09, 7.383, 23.531], [9.706, 7.38, 22.06], [4.457, 3.884, 22.055], [4.098, 0.367, 19.938], [9.519, 0.569, 15.929], [7.049, 0.395, 16.384], [2.712, 5.586, 19.374], [0.318, 5.631, 21.773], [6.275, 8.888, 18.041], [4.026, 3.386, 15.127], [9.512, 7.311, 19.833], [0.318, 2.131, 21.774], [2.59, 4.315, 16.259], [4.239, 3.965, 19.919], [9.11, 3.732, 16.075], [0.65, 7.381, 23.584], [1.795, 9.13, 23.158], [9.706, 3.88, 22.06], [1.696, 7.389, 19.389], [8.339, 7.383, 23.534], [8.339, 0.381, 23.532], [4.814, 10.413, 15.49], [7.933, 9.231, 19.478], [4.458, 0.384, 22.056], [0.709, 0.722, 17.173], [5.568, 9.134, 21.769], [9.257, 0.3, 19.988], [8.29, 5.635, 21.574], [6.924, 3.881, 19.807], [8.068, 5.271, 16.136], [1.845, 5.463, 14.847], [1.941, 0.447, 15.763], [1.25, 5.572, 17.64], [1.665, 3.78, 19.42], [9.454, 3.997, 19.842], [8.23, 2.047, 16.286], [3.133, 9.811, 15.073], [6.317, 0.21, 14.465], [6.385, 5.827, 18.173], [6.283, 4.482, 16.091], [8.395, 9.603, 16.214], [2.118, 4.951, 11.865], [5.607, 7.393, 18.792], [4.419, 2.143, 17.948], [2.748, 8.008, 15.498], [7.598, 6.394, 14.752], [10.473, 7.423, 15.894], [1.296, 7.263, 14.568], [5.73, 3.768, 14.417], [9.061, 5.696, 17.735]]}, "structure_after_r2SCAN": {"cell_angstrom": [10.5, 10.5, 29.0], "elements": "Si Si O O Si O Si O O O O O Si O O O Si O O O O Si O O Si O O O O O Si O O O O O O Si O O Si O O O Si O O O O O O Si O Si O O O Si O Si Si O Si Si Si Si Si O Si O Si O O O O Hf O Hf O O Hf O O Hf Hf Hf O Hf Hf O Hf O O O O O O O O Hf Hf O O O Hf Hf O Hf O O O O O Hf O O Hf Hf O O O Hf O O O O O Hf O O O Hf Hf O O O O Hf Hf Hf O O O O Ga O O O O O Ga Ga Ga O O Ga O Ga O O O O Te Te O", "tags": "111011001010100101001111001110011000111011100111001000000111101000000110222122221111121121111222212122212212221121122211112111211122212211212121111111111111111111111", "positions_angstrom": [[9.039, 6.746, 11.622], [0.541, 4.537, 11.604], [7.816, 5.679, 11.458], [8.092, 8.083, 7.88], [0.209, 2.849, 9.18], [8.638, 7.895, 12.666], [3.524, 4.917, 7.905], [3.116, 3.634, 6.961], [4.641, 8.967, 10.522], [4.098, 6.416, 5.414], [4.214, 3.713, 11.574], [0.769, 2.7, 5.984], [2.181, 10.313, 11.942], [2.774, 8.664, 6.384], [2.64, 6.227, 7.546], [7.51, 1.265, 9.933], [5.498, 5.743, 6.046], [0.308, 4.253, 10.011], [1.29, 6.825, 5.458], [4.812, 10.078, 5.978], [3.294, 0.694, 11.033], [3.421, 5.037, 11.03], [10.245, 5.833, 12.15], [2.027, 9.256, 10.634], [6.309, 0.128, 6.172], [5.06, 5.32, 7.552], [5.968, 7.811, 12.602], [4.126, 6.441, 11.371], [3.263, 4.7, 9.463], [6.863, 2.955, 7.615], [2.055, 2.389, 6.941], [5.203, 2.147, 9.449], [2.782, 9.609, 13.227], [10.346, 6.828, 7.799], [1.585, 2.335, 8.499], [8.13, 5.674, 8.893], [0.817, 0.588, 12.326], [7.312, 1.307, 11.587], [6.565, 2.76, 11.734], [6.619, 6.899, 5.99], [10.27, 1.693, 11.84], [10.277, 1.717, 10.22], [6.243, 7.113, 10.022], [3.594, 10.123, 8.413], [2.75, 7.057, 6.153], [6.017, 4.495, 9.92], [6.402, 0.285, 12.424], [9.35, 2.28, 17.671], [6.418, 1.572, 5.413], [9.166, 7.465, 5.558], [8.77, 1.338, 12.289], [3.431, 10.082, 6.806], [10.021, 4.987, 6.047], [7.791, 7.989, 6.272], [2.642, 0.963, 6.443], [6.151, 4.342, 5.438], [6.517, 0.387, 7.757], [5.226, 7.635, 11.174], [9.41, 7.487, 10.22], [3.423, 9.895, 10.008], [5.445, 3.195, 10.667], [9.66, 3.036, 7.968], [7.016, 5.704, 10.045], [9.029, 7.041, 8.719], [10.364, 6.546, 6.188], [6.956, 3.012, 5.982], [6.589, 1.735, 8.642], [8.534, 3.008, 5.586], [9.867, 3.431, 6.393], [0.176, 3.176, 12.391], [7.276, 7.832, 13.58], [7.341, 9.453, 5.719], [5.567, 7.634, 23.209], [7.959, 9.382, 21.202], [2.759, 0.633, 23.157], [5.308, 4.141, 17.905], [5.238, 2.383, 21.398], [9.376, 0.63, 21.687], [5.566, 0.634, 23.209], [2.709, 9.384, 21.2], [-0.201, 7.692, 17.713], [0.622, 9.548, 17.557], [6.362, 2.386, 14.455], [2.745, 2.444, 19.131], [10.164, 4.184, 17.721], [6.71, 9.382, 22.787], [1.112, 3.132, 16.564], [7.849, 2.309, 19.119], [4.125, 7.633, 21.682], [6.821, 2.852, 17.373], [2.257, 9.616, 18.928], [6.506, 0.763, 18.942], [8.559, 8.927, 17.413], [5.238, 5.882, 21.397], [2.709, 2.384, 21.2], [0.317, 0.63, 23.213], [2.709, 5.886, 21.2], [1.393, 1.066, 18.677], [8.007, 4.134, 23.161], [7.663, 5.954, 19.204], [1.462, 5.88, 22.787], [5.566, 4.134, 23.211], [-0.013, 9.382, 21.399], [3.385, 9.77, 17.348], [6.712, 5.882, 22.788], [1.462, 2.381, 22.787], [3.5, 5.296, 17.298], [6.711, 2.382, 22.788], [0.317, 4.131, 23.215], [2.757, 4.133, 23.156], [6.684, 7.697, 19.708], [3.824, 7.493, 19.434], [7.958, 2.384, 21.203], [5.043, 0.475, 17.408], [7.228, 9.195, 14.464], [2.758, 7.634, 23.158], [9.374, 7.631, 21.688], [4.126, 4.134, 21.683], [3.791, 0.609, 19.536], [9.316, 0.78, 15.544], [6.878, 0.621, 16.106], [2.406, 5.852, 19.006], [-0.014, 5.881, 21.401], [5.928, 9.166, 17.741], [3.721, 3.736, 14.739], [9.214, 7.523, 19.483], [-0.014, 2.381, 21.402], [2.275, 4.586, 15.906], [3.916, 4.221, 19.552], [8.829, 3.92, 15.714], [0.318, 7.631, 23.212], [1.463, 9.38, 22.786], [9.374, 4.131, 21.688], [1.395, 7.66, 19.021], [8.008, 7.633, 23.162], [8.008, 0.632, 23.16], [4.611, 10.622, 15.272], [7.592, 9.498, 19.139], [4.126, 0.634, 21.684], [0.461, 0.985, 16.793], [5.237, 9.384, 21.397], [8.938, 0.553, 19.612], [7.958, 5.885, 21.202], [6.609, 4.142, 19.453], [7.791, 5.432, 15.86], [1.416, 5.715, 14.536], [1.722, 0.662, 15.426], [0.943, 5.821, 17.3], [1.353, 4.039, 19.069], [9.141, 4.22, 19.483], [8.0, 2.25, 16.008], [2.94, 9.885, 15.107], [6.087, 0.409, 14.251], [6.09, 6.081, 17.819], [5.988, 4.707, 15.798], [8.226, 9.824, 15.893], [2.053, 4.999, 11.823], [5.31, 7.63, 18.44], [4.098, 2.413, 17.584], [2.399, 8.098, 15.421], [7.373, 6.535, 14.499], [10.122, 7.734, 15.555], [1.008, 7.543, 14.309], [5.468, 4.015, 14.129], [8.787, 5.902, 17.398]]}, "run_times": ["melt and quench of 2 cells with the learned potential PET-MAD, 64 runs (165 atoms): 2,039 to 6,008 s each on 4 vCPUs (AMD EPYC, Intel Xeon).", "r²SCAN relaxation, 128 runs (165 atoms): 120 to 684 s each on 16 vCPUs (AMD EPYC, Intel Xeon).", "HSE06 single point, 4 runs (165 atoms): 611 to 783 s each on 16 vCPUs (AMD EPYC)."]}